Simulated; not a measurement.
{"formula": "Na3HfV2S6", "space_group": "C2/m", "property": "orbital make-up of the electronic states", "method": {"name": "r²SCAN, with Löwdin's projections of the states", "program": "our DFT code", "known_error": "In our tests on 61 crystals, our DFT code and VASP agreed within 0.05 eV on a centre and 1 point on a share nine times in ten, but another choice of orbitals often changes a share by 10 to 60% of itself, and typically moves a centre by 0.1 eV, or by 0.3 for an early metal's d and 0.7 for a metal's p."}, "notes": ["Our DFT code projects the states on free atoms' orbitals, made orthogonal by Löwdin's method, and our own script averages over energy, so counts and shares are approximate.", "A shell's centre is the mean energy of the middle 80% of its filled states, over all its element's atoms, and its marks are the means around their 10% and 90% points. Its count includes its share of the bonds, so a formally empty shell has one too.", "Energies are from the valence-band top, and states are counted down to −17 eV. A shell may have gaps between its marks, so its centre is a mean and needn't be a level. Weight in a distant band can pull a mark far out, and the centre too.", "The shares of the highest filled and the lowest empty state are means over any states that are degenerate with them. Those within 0.3 eV can differ, since a flatter band nearby can outweigh that state.", "The rest of the states lies in shells that aren't named, such as most elements' outer s, or in no orbital, as between the atoms. Most metals' empty p shells aren't projected on, so their neighbours' counts and shares take in part of that weight.", "These states are calculated without spin–orbit coupling, which would split Hf 5d.", "The remaining notes are on the crystal's structure and ground state.", "r²SCAN can choose the wrong magnetic order, or give one to a crystal that really has none."], "caution": "The crystal's structure or ground state is in some doubt; see the notes after the results.", "structure": {"cell": {"a": 6.354, "b": 10.772, "c": 6.92, "beta": 107.6}, "sites": [["Na", "2a", 0, 0, 0], ["Na", "4g", 0, 0.3307, 0], ["Hf", "2d", 0, 0.5, 0.5], ["V", "4h", 0, 0.1575, 0.5], ["S", "4i", 0.2371, 0, 0.7185], ["S", "8j", 0.2363, 0.3299, 0.7101]], "relaxed_in": "r²SCAN", "starting_structure": "a calculated one from the Alexandria database"}, "values": {"filled_shells": {"Hf 5d": {"electrons_per_atom": 2.6, "centre_eV": null, "lower_mark_eV": null, "upper_mark_eV": -2.3}, "V 3d": {"electrons_per_atom": 3.7, "centre_eV": -1.54, "lower_mark_eV": -4.7, "upper_mark_eV": -0.2}, "S 3p": {"electrons_per_atom": 4.9, "centre_eV": -3.31, "lower_mark_eV": -4.9, "upper_mark_eV": -1.8}}, "shares_within_0.3_eV_of_the_valence_band_top_percent": {"V 3d": 79, "S 3p": 17, "Hf 5d": 2, "the rest": 3}, "shares_within_0.3_eV_of_the_conduction_band_bottom_percent": {"V 3d": 84, "S 3p": 12, "Hf 5d": 1, "the rest": 2}, "shares_of_the_highest_filled_state_percent": {"V 3d": 78, "S 3p": 19, "Hf 5d": 1, "the rest": 2}, "shares_of_the_lowest_empty_state_percent": {"V 3d": 84, "S 3p": 12, "Hf 5d": 1, "the rest": 3}}, "ground_state": {"method": "r²SCAN", "program": "our DFT code", "energy_above_hull_meV_per_atom": 0, "magnetic_order": "antiferromagnetic"}, "notes_on_the_results": {"notes": ["Part of Hf 5d lies far down, among the s bands, which pull its lower mark down to −12.6 eV, and can pull its centre too, which comes out at −4.74 eV, so neither is given as a value.", "The remaining notes are on the crystal's structure and ground state.", "In its magnetic order, a distortion strains the crystal by up to 0.2% and shifts atoms by up to 0.01 Å, which is averaged out in the structure that is given.", "Without a U, the gap in r²SCAN of a compound with moments on an open d shell can be several times too narrow."]}, "run_times": {"this_property": ["Our DFT code, r²SCAN single point with density of states (24 atoms, 60 k-points, 480-point k-mesh for the density of states, spin-polarised): 9.8 min on 16 vCPUs (Intel Xeon)."]}}